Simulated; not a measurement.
{"formula": "MnNi6Rh2", "space_group": "C2/m", "property": "magnetic moments under pressure", "method": {"name": "r²SCAN, from cells of slightly less and more volume with the shape and atoms relaxed, at 0 K", "program": "dft", "known_error": "In our tests of r²SCAN on three strongly magnetic metals, the net moment's fall with pressure was within 12% of the measured one in two of them, but three times too small in YFe₂, and in 29 crystals whose d ln m/d ln V was 1 or more, another meta-GGA found no magnetic order in half, and typically differed by a factor of two in the rest."}, "notes": ["The remaining notes are on the crystal's structure and ground state.", "r²SCAN can give a metal moments that are too large, or that the real one lacks, and can choose the wrong order."], "structure": {"cell": {"a": 10.888, "b": 3.563, "c": 5.729, "beta": 108.51}, "sites": [["Mn", "2a", 0, 0, 0], ["Ni", "4i", 0.1162, 0, 0.6728], ["Ni", "4i", 0.2244, 0, 0.3308], ["Ni", "4i", 0.3285, 0, 0.0022], ["Rh", "4i", 0.4403, 0, 0.6629]], "relaxed_in": "r²SCAN", "starting_structure": "a calculated one from the Alexandria database"}, "values": {"log_moment_slope_with_log_volume": 1.23, "hydrostatic_bulk_modulus_GPa": 196}, "ground_state": {"method": "r²SCAN", "program": "dft", "energy_above_hull_meV_per_atom": 40, "magnetic_order": "ferromagnetic"}, "notes_on_the_results": {"notes": ["With 2% less and more volume (steps of 0.02 in ln V), and the shape and atoms relaxed, in the same magnetic order, the pressure changes by +4.14 and −3.70 GPa, which is a bulk modulus of 196 GPa. Each 1% of volume changes a by 0.26%, b by 0.37% and c by 0.36%, and the angles too.", "The integral of the spin density's size, which is 1.22 μB per atom, changes by −2.39% when squeezed and by +2.54% when stretched, so d ln m/d ln V is 1.23. The net moment changes by −0.220 and +0.236 μB per formula unit."]}, "run_times": {"this_property": ["r²SCAN relaxation in a fixed cell, 7 runs (9 atoms, 972 k-points, spin-polarised): from 36 s (2 steps) to 1.8 min (3 steps) on 16 vCPUs, summing to 7.9 min."]}}